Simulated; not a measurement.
{"formula": "HoPaN2Se", "space_group": "I4mm", "property": "band gap", "method": {"name": "HSE06, without phonons or spin–orbit coupling, but for the values that name the coupling", "program": "our DFT code", "known_error": "In our three tests on gaps that end in an empty f level, HSE06 without spin–orbit coupling lay 0 to 1.1 eV above the measured optical gap."}, "notes": ["Real 4f levels can lie within the gap, and absorb light below it.", "Coordinates of k are in the reciprocal axes of the conventional cell.", "The remaining notes are on the crystal's structure and ground state.", "Few compounds of Pa have been made, so a missing competing phase is likelier than usual.", "Ho is calculated as trivalent, with its 4f electrons held in the core, so their moment and levels are left out. Its PAW file is pslibrary's, regenerated with an added f projector that was set by agreement with VASP.", "The ground state's values with spin–orbit coupling are our DFT code's without it, plus the changes that VASP finds in r²SCAN, since our DFT code can't add it with our PAW files that hold 4f electrons in the core."], "caution": "The crystal's structure or ground state is in some doubt; see the notes after the results.", "values": {"band_gap_eV": 2.57, "gap_type": "indirect", "valence_top_at": "Γ", "conduction_bottom_at": "zone-boundary point k = (0, 0, 1)", "least_direct_gap_eV": 2.66, "least_direct_gap_at": "Γ", "band_gap_with_spin_orbit_eV": 2.31, "least_direct_gap_with_spin_orbit_eV": 2.4}, "structure": {"cell": {"a": 3.878, "c": 12.096}, "sites": [["Ho", "2a", 0, 0, 0], ["Pa", "2a", 0, 0, 0.3206], ["N", "4b", 0, 0.5, 0.4016], ["Se", "2a", 0, 0, 0.6571]], "relaxed_in": "r²SCAN", "starting_structure": "a calculated one from the Alexandria database"}, "ground_state": {"method": "r²SCAN", "program": "our DFT code", "energy_above_hull_meV_per_atom": 0, "band_gap_eV": 1.92, "band_gap_with_spin_orbit_eV": 1.65, "magnetic_order_without_4f_moments": "none"}, "notes_on_the_results": {"notes": ["The gap with spin–orbit coupling is HSE06's, less the 0.26 eV that the coupling takes from the gap in VASP's r²SCAN on this structure. That is only an estimate, and may be too wide, since VASP's band edges weren't searched for. The least direct gap with it is estimated in the same way. The coupling can't be added in our DFT code, since our PAW files with 4f electrons in the core are only scalar-relativistic.", "The remaining notes are on the crystal's structure and ground state.", "The ground state's band edges weren't searched for again with spin–orbit coupling, so its gap with that may be too wide."]}, "run_times": {"this_property": ["Our DFT code, HSE06 single point with band energies (5 atoms, 147 k-points, bands at 8 k-points): 68 s on 16 vCPUs (Intel Xeon)."]}}